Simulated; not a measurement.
{"formula": "RbHg3Br7", "space_group": "C2/m", "property": "relaxed structure and formation energy", "method": {"name": "r²SCAN+rVV10", "program": "dft", "known_error": "On layered crystals in our tests, it missed measured formation enthalpies by 0.08 eV per atom and volumes by 1.9% on average. Its competing phases and elements may have used any of our builds. Put on one zero, their energies agreed within 0.13 meV per atom in nine of ten, but about one magnetic run in fifty ended in another state."}, "notes": ["The values with spin–orbit coupling rest on a further run, with no atom moved. All the others leave it out.", "The hull is built from a list of measured and predicted phases of these elements, in the same method. Most of those were relaxed by a learned potential and then loosely by DFT, which in a few left the potential's cell as it was.", "A label such as Hg1 counts that element's sites, in the structure's order.", "The formation energy is relative to bcc Rb, solid Hg and solid Br₂.", "Our list of phases has no other structure of this formula, so none was compared.", "The gap of a halide in r²SCAN+rVV10 is typically 25 to 35% too narrow, by our tests."], "values": {"formation_energy_eV_per_atom": -0.797, "energy_above_hull_meV_per_atom": 24, "cohesive_energy_eV_per_atom": 2.02, "band_gap_eV": 2.02, "gap_is_direct": false, "least_direct_gap_eV": 2.18, "density_g_per_cm3": 5.93, "volume_Å3_per_atom": 31.73, "magnetic_order": "none", "formation_energy_with_spin_orbit_eV_per_atom": -0.792, "band_gap_with_spin_orbit_eV": 1.99, "least_direct_gap_with_spin_orbit_eV": 2.14, "dimensions_of_bonding": 2, "is_polar": false, "nearest_neighbours_Å": {"Hg–Br": 2.47, "Rb–Br": 3.33}, "neighbours": {"Rb": "8 Br (2 at 3.33, 2 at 3.51 and 4 at 3.80 Å) [4 more Br at 4.35 Å]", "Hg1": "6 Br (2 at 2.47 and 4 at 3.17 Å, the nearest two 180° apart)", "Hg2": "5 Br (2 at 2.50, 1 at 3.00 and 2 at 3.34 Å, the nearest two 169° apart) [2 more Br at 3.51 Å]", "Br1": "2 Hg at 3.00 Å (180° apart) and 2 Rb at 3.33 Å", "Br2": "3 Hg (1 at 2.47 and 2 at 3.34 Å) and 1 Rb at 3.51 Å", "Br3": "3 Hg (1 at 2.50, 1 at 3.17 and 1 at 3.51 Å) and 1 Rb at 3.80 Å"}, "lowest_mixture_of_other_formulas": [{"formula": "HgBr2", "space_group": "Cmc2_1", "share_of_atoms": 0.545, "formation_energy_eV_per_atom": -0.542, "structure_is_from": "the Materials Project"}, {"formula": "RbHgBr3", "space_group": "Pnma", "share_of_atoms": 0.455, "formation_energy_eV_per_atom": -1.157, "structure_is_by_analogy": true}], "energy_above_that_mixture_meV_per_atom": 24}, "structure": {"cell": {"a": 9.218, "b": 11.412, "c": 6.67, "beta": 95.72}, "sites": [["Rb", "2a", 0, 0, 0], ["Hg", "2b", 0, 0.5, 0], ["Hg", "4h", 0, 0.2627, 0.5], ["Br", "2c", 0, 0, 0.5], ["Br", "4i", 0.3432, 0, 0.2802], ["Br", "8j", 0.1615, 0.2838, 0.2221]], "relaxed_in": "r²SCAN+rVV10", "before_relaxation": {"source": "a calculated one from the Alexandria database", "space_group": "C2/m", "cell": {"a": 10.396, "b": 11.834, "c": 6.967, "beta": 96.09}, "sites": [["Rb", "2a", 0, 0, 0], ["Hg", "2b", 0, 0.5, 0], ["Hg", "4h", 0, 0.2522, 0.5], ["Br", "2c", 0, 0, 0.5], ["Br", "4i", 0.3373, 0, 0.2368], ["Br", "8j", 0.1379, 0.2778, 0.2313]]}}, "notes_on_the_results": {"notes": ["DFT reaches this structure both by itself and after a learned potential has taken the relaxation's first steps. No distortion of lower symmetry was looked for, except any that an order of spins or orbitals brings, so the crystal may be unstable against one.", "Through its 6 Br, Hg1 shares edges with 4 Hg. Through its 5 Br, Hg2 shares edges with 3 Hg, and a corner with 1 Hg (Hg–Br–Hg 180°). That count leaves out Rb.", "The strongest bonds, judged by their lengths, form layers, and the shortest contact between those is Hg–Br at 3.17 Å. The longer bonds between the layers would make it count as three-dimensional if all were about 0.1 Å shorter, so calling it layered says little about how firmly the layers hold.", "No moments survive from a start with parallel spins.", "The band gap is indirect, from the zone-boundary point k = (0.5, 0.5, 0) to Γ. The least direct gap lies at Γ. Here k is in the reciprocal axes of the conventional cell."]}, "run_times": {"relaxation_and_ground_state": ["The learned potential PET-MAD, first guess at the structure, which DFT may not use (11 atoms): 12 s on 4 vCPUs (Intel Xeon).", "r²SCAN+rVV10 single point, 3 runs (11 atoms, 24 k-points): from 8 s (spin-polarised) to 9 s on 4 vCPUs, summing to 26 s.", "r²SCAN+rVV10 relaxation, 4 runs (11 atoms): from 14 s (24 k-points, 8 steps) to 27 s (16 k-points, 6 steps) on 4 vCPUs, summing to 72 s.", "r²SCAN+rVV10 single point with band energies, 2 runs (11 atoms, 24 k-points): 14 s (bands at 27 k-points) and 18 s (bands at 77 k-points) on 4 vCPUs.", "r²SCAN+rVV10+SOC single point with band energies (11 atoms, 24 k-points, bands at 12 k-points): 58 s on 4 vCPUs (Intel Xeon Platinum 8259CL).", "Together these used 13 vCPU-minutes."]}}